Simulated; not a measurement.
{"formula": "CuAlTeS", "space_group": "Cc", "property": "piezoelectric response", "method": {"name": "r²SCAN, from the Berry phases and stresses of strained cells, the Born charges and the vibrations at Γ, at 0 K", "program": "dft", "known_error": "In our tests of r²SCAN on three crystals like wurtzite, d₃₃ was 2 to 20% from the measured one, and a soft crystal's coefficients, or those whose electrons' and atoms' parts largely cancel, can be much further off."}, "notes": ["The coefficients are the independent ones of one domain, in Voigt's notation, with x along a and y in the plane of a and b. e is for a held strain, and d for a free crystal.", "The values leave out spin–orbit coupling.", "The remaining notes are on the crystal's structure and ground state.", "r²SCAN puts Cu's and Ag's filled d levels too high, so such a compound's gap is typically 0.6 to 1.1 eV too narrow, and can close."], "structure": {"cell": {"a": 8.003, "b": 8.001, "c": 6.83, "beta": 124.73}, "sites": [["Cu", "4a", 0, 0.1511, 0], ["Al", "4a", 0.0449, 0.3941, 0.4986], ["Te", "4a", 0.148, 0.121, 0.7497], ["S", "4a", 0.15, 0.3788, 0.249]], "relaxed_in": "r²SCAN", "starting_structure": "a calculated one from the Open Quantum Materials Database"}, "values": {"largest_longitudinal_e_C_per_m2": 0.16, "largest_longitudinal_d_pC_per_N": 2.1, "largest_shear_d_pC_per_N": 2.9, "size_of_hydrostatic_d_pC_per_N": 0.7, "largest_longitudinal_g_mV_m_per_N": 24.8, "largest_thickness_coupling_k2_percent": 0.3, "largest_shear_thickness_coupling_k2_percent": 0.3, "largest_clamped_film_e31f_C_per_m2": 0.1, "largest_harvesting_figure_GPa": 0.1, "e_C_per_m2": {"e11": -0.15, "e12": 0.0, "e13": 0.02, "e15": -0.04, "e24": 0.05, "e26": -0.01, "e31": -0.01, "e32": 0.02, "e33": 0.01, "e35": 0.0}, "d_pC_per_N": {"d11": -2.0, "d12": -0.1, "d13": 1.4, "d15": -0.8, "d24": 1.0, "d26": -0.3, "d31": -0.1, "d32": 0.2, "d33": 0.1, "d35": 0.1}, "elastic_constants_GPa": {"C11": 115, "C12": 33.1, "C13": 57.8, "C22": 115, "C23": 57.4, "C33": 98.8, "C44": 45.2, "C55": 45.7, "C66": 21.5, "C15": -1.8, "C25": 0.8, "C35": -1.7, "C46": -1.0}}, "ground_state": {"method": "r²SCAN", "program": "dft", "energy_above_hull_meV_per_atom": 45, "magnetic_order": "none"}, "notes_on_the_results": {"notes": ["The longitudinal e is largest in size along (x, y, z) = (0.99, 0.00, 0.15), at −0.16 C/m². Of that, +0.13 comes from the electrons with the atoms held, and −0.29 from the atoms' shifts, to which the vibration at 300 cm⁻¹ (83% Al and 16% Te, by kinetic energy) gives −0.25.", "A plate's most nearly longitudinal thickness vibration has a coupling k² of up to 0.3%, with the plate's normal along (x, y, z) = (0.99, 0.00, 0.12). Along it, the static permittivity with the cell held is 9.4, and the stiffness against stretching is 116 GPa. A shear thickness vibration's k² is up to 0.3%, with the normal along (x, y, z) = (−0.89, 0.00, 0.45). Its motion is along (x, y, z) = (0.52, 0.00, 0.85), with an e of 0.09 C/m² in size and a stiffness at zero field of 31.3 GPa. The static permittivity along that normal is 9.3.", "In a film that its substrate holds in the plane, the transverse coefficient e₃₁,f, which is the charge on its faces for a stretch in the plane, is up to 0.10 C/m² in size, with the film's normal along (x, y, z) = (0.98, 0.00, 0.22). With that normal, e₃₁,f is +0.10 C/m² for a stretch along (x, y, z) = (−0.22, 0.00, 0.98), against +0.05 for one across that. Of the +0.10, −0.24 comes from the electrons with the atoms held, and +0.34 from the atoms' shifts. The harvesting figure e₃₁,f²/ε is up to 0.1 GPa, with the normal along (x, y, z) = (0.98, 0.00, 0.22), where the film's relative permittivity is 9.5.", "In size, the largest longitudinal d is 2.1 pC/N, along (x, y, z) = (0.99, 0.00, 0.10). The largest voltage coefficient g of a plate with electrodes on its faces, which is d over the free crystal's permittivity, both along its normal, is 24.8 mV m/N, along (x, y, z) = (1.00, 0.00, 0.09). The largest shear coefficient of any cut is 2.9 pC/N in size, with the field along (x, y, z) = (−0.87, 0.00, 0.49), and the shear in a plane that contains the field. The hydrostatic coefficient, which is the polarisation that an equal pressure on all sides gives, is 0.7 pC/N in size."]}, "run_times": {"this_property": ["r²SCAN DFPT Γ-point phonons, permittivity and Born charges with their ground state (8 atoms, 80 k-points, 288-point k-mesh for the density and further k-points of its own for the field's response): 86 s on 16 vCPUs (AMD EPYC).", "r²SCAN single point with Berry-phase polarisation, 9 runs (8 atoms, 180 k-points): 38 to 79 s each on 4 vCPUs (AMD EPYC), summing to 8.3 min.", "Together these used 56 vCPU-minutes."]}}